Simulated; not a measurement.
{"step": "cyclo[CH(SiI)CHCHCHCH]* → (Cp)* + SiI*", "abbreviations": {"Cp": "cyclopentadienyl, C5H5"}, "face": "NiSi(111)", "about": "Part of a network of reactions for the thermal atomic layer deposition of NiSi on itself. The slab was cut from the crystal at rev-vdW-DF2's lattice (a = 5.156, b = 3.364, c = 5.600 Å), and is 8.2 Å thick, with its lowest 57% of atoms held and Ni and Si outermost. In rev-vdW-DF2 it had the lowest surface energy, by only 1 to 3%, of 39 endings of 9 low-index faces that aren't polar, each in its smallest cell, at chemical potentials midway between those of the film's equilibria with its two neighbouring solids. In rev-vdW-DF2's tests of this slab with Cl, CO and an adatom, a finer k-mesh than the energies' moved an energy of adsorption by up to 0.01 eV (0.8%), a wider cell (where the site was the same) by 0.009 eV (0.7%), and more held layers by 0.03 eV (2.3%), where the percentages are of those energies' mean size.", "method": "Plane-wave PAW DFT in our DFT code. rev-vdW-DF2 made the structures and vibrations, from starts that learned potentials proposed, and r²SCAN+rVV10, optB88-vdW and RPBE are single points on those structures. optB88-vdW is close kin to rev-vdW-DF2, so their agreement shows little, and RPBE has no dispersion, so it binds large fragments too weakly. A star marks what is adsorbed. Each fragment is alone in its cell on a clean face, where a film that grows is crowded and rough. Energies are electronic, with no zero-point energy unless they say so. The slab is Ni42Si48, with its lowest 51 atoms held, in a cell of 1.16 nm² by 25 Å, with a dipole correction. Its k-mesh is 2×2 shifted for structures and 3×3 shifted for energies, which are extrapolated from a Gaussian smearing of 0.2 eV. Each energy had a search for lower electronic states. rev-vdW-DF2's also tested for a magnet, and the other methods have spin only where it found one. Wavenumbers are with the slab held still, so by the reduced mass the stretch of a bond to one of its atoms is too low, by up to about half where that atom is much the lighter. Reactants and products are each at their lowest found, and apart, from runs that aren't among those timed here. Atoms count as bonded within 1.22 times the sum of their covalent radii plus 0.1 Å, and hollows of different stacking aren't told apart.", "search": "The learned potential PET-MAD began 18 scans and 40 guesses with the bonds half made, and refined the lowest, which it also tried at 24 other places. Another learned potential climbed from 32 copies of the lowest tops. DFT tried 3 of the lowest paths, and a lower one may exist. Moves between sites and conformers are taken to be faster than the step. One calculator jumped between all these structures, which is the likely cause of any warning on its trajectory's energy.", "known_errors": ["Against 15 barriers of small molecules on Ru, Rh, Ir and NiAl, derived from measurements (three are those of functionals that match molecular beams, one of them RPBE), the mean absolute error was 0.41 eV (46% of the mean size) in rev-vdW-DF2, 0.50 (55%) in r²SCAN+rVV10, 0.35 (39%) in optB88-vdW and 0.16 (18%) in RPBE. On average rev-vdW-DF2 put the 7 from the gas 0.56 eV (77%) too low, the 5 splittings on the surface 0.29 eV (31%) too low and the 3 recombinations 0.28 eV (22%) too high. In rev-vdW-DF2, 29 differences between them of over 0.2 eV (0.87 on average) were 58% off, and 86% had the right sign. So rev-vdW-DF2 missed our pass mark (0.2 eV and 25%, with differences under 50% off and 85% right in sign). RPBE met it. Trends between faces are barely tested. No measured case had a halogen, a precursor or a large ligand, or was on Mo or a silicide.", "A random 162 steps were searched again on PET-MAD alone, about three times as hard and from another seed. In rev-vdW-DF2 its top was over 0.1 eV lower (about 14% of a typical barrier) in 24, and that much higher in 11. Only 10 of the lower ones were converged saddles that lead to the products, and those were at most 0.5 eV lower.", "As a test of the program alone, VASP made r²SCAN+rVV10 single points on the same structures for 1099 steps of smaller fragments without spin. Its barriers differed from our DFT code's by a mean 0.004 eV (0.6% of their mean size), and by at most 0.03."], "outcome": "The top is a saddle that was converged on DFT's forces, with a negative curvature along its mode. DFT relaxations from its two sides gave the structures before and after it. Those could stop at 0.05 eV/Å, so either may be a shelf and no true minimum.", "top_above_the_reactants_eV": {"rev-vdW-DF2": 0.59, "r²SCAN+rVV10": 0.65, "optB88-vdW": 0.5, "RPBE": 0.38, "range": "0.27 eV, 51% of their mean size (0.15 eV without RPBE)"}, "reaction_energy_eV": {"rev-vdW-DF2": -0.85, "r²SCAN+rVV10": -1.05, "optB88-vdW": -0.82, "RPBE": -0.98, "range": "0.23 eV, 25% of their mean size (0.23 eV without RPBE)", "signs": "agree"}, "rates": {"about": "By transition-state theory, at kT/h over the highest in free energy of the top and the two sides, with no tunnelling, diffusion or count of equivalent paths. Where two fragments meet, a constant is per site, and is to be multiplied by both coverages. The adsorbate's atoms vibrate harmonically on a rigid slab, with imaginary modes and those under 50 cm⁻¹ raised to that, which understates the entropy of what is loosely bound.", "°C": [200, 300, 400], "forward": {"rev-vdW-DF2_zero_point_change_to_the_top_eV": -0.03, "rev-vdW-DF2_prefactor_over_the_top_at_300_°C_per_s": "7.2e+13", "log10_rate_constant_per_s": {"rev-vdW-DF2": [7.8, 8.9, 9.7], "r²SCAN+rVV10": [7.1, 8.3, 9.2], "optB88-vdW": [8.7, 9.7, 10.4], "RPBE": [9.9, 10.7, 11.2], "range": [2.8, 2.4, 2.0], "range_without_RPBE": [1.6, 1.4, 1.2]}}, "backward": {"rev-vdW-DF2_zero_point_change_to_the_top_eV": -0.04, "rev-vdW-DF2_prefactor_over_the_top_at_300_°C_per_s": "2.2e+13", "log10_rate_constant_per_s": {"rev-vdW-DF2": [-1.7, 1.0, 2.9], "r²SCAN+rVV10": [-4.5, -1.3, 0.9], "optB88-vdW": [-0.3, 2.1, 3.8], "RPBE": [-0.8, 1.7, 3.5], "range": [4.2, 3.4, 2.9], "range_without_RPBE": [4.2, 3.4, 2.9]}}}, "in_rev-vdW-DF2": {"apart": {"cyclo[CH(SiI)CHCHCHCH]*": "Si to 1 Ni and 2 Si; C to 1 Ni; C to 1 Si (×3)", "(Cp)*": "C to 1 Si (×3)", "SiI*": "Si to 2 Ni and 3 Si"}, "along_the_path": {"before": {"eV_against_the_top_on_the_structures_mesh": -0.45, "parting_Si2–C3_Å": 1.95, "bonded": "Si to 2 Si; C to 1 Si (×2)"}, "top": {"eV_against_the_top_on_the_structures_mesh": 0.0, "parting_Si2–C3_Å": 2.85, "bonded": "Si to 1 Ni and 3 Si; C to 1 Si (×2)"}, "after": {"eV_against_the_top_on_the_structures_mesh": -0.02, "parting_Si2–C3_Å": 3.2, "bonded": "Si to 1 Ni and 3 Si; C to 1 Si (×2)"}}, "at_the_top": {"bonds_to_the_slab_Å": {"Si2–Si(s)": [2.37, 2.43, 2.5], "Si2–Ni(s)": [2.44], "C9–Si(s)": [2.07], "C11–Si(s)": [1.98]}, "own_bonds_Å": {"I1–Si2": 2.54, "C3–C5": 1.41, "C5–C7": 1.39, "C7–C9": 1.46, "C3–C11": 1.48, "C9–C11": 1.54}, "bader_charge_e": -0.99, "bader_charges_e": {"I1": -0.43, "Si2": 0.3, "C3": -0.08, "C5": -0.01, "C7": -0.04, "C9": -0.45, "C11": -0.55}, "work_function_eV": {"clean": 4.92, "with_it": 4.52}, "d_band_centre_of_the_bonded_atoms_when_clean_eV": -1.9, "largest_move_of_a_slab_atom_Å": 0.46, "wavenumbers_cm-1": "57i 24 49 87 113 123 179 204 270 285 292 359 542 616 730 757 779 817 850 911 916 955 982 1030 1056 1084 1158 1207 1295 1387 1431 2890 2967 3102 3112 3127", "structure_Å": "I1 0.00 0.00 3.20; Si2 0.00 -1.23 0.97; C3 0.42 -3.60 2.49; H4 1.17 -2.88 2.81; C5 -0.90 -3.67 2.98; H6 -1.40 -2.88 3.54; C7 -1.47 -4.88 2.62; H8 -2.49 -5.19 2.85; C9 -0.55 -5.67 1.82; H10 -0.46 -6.74 2.07; C11 0.77 -4.89 1.84; H12 1.54 -5.40 2.45; Si(s) -1.10 -2.79 -0.54; Ni(s) -1.76 -0.38 -0.50; Si(s) 0.29 0.81 -0.46; Si(s) 2.00 -1.63 -0.23; Si(s) -1.40 -5.78 -0.06; Si(s) 1.66 -4.91 0.07"}}, "run_times": ["a search for a fragment's poses with the learned potential PET-MAD (102 atoms): 912 s on 16 vCPUs (Intel Xeon).", "a search for a step's saddles with the learned potential PET-MAD (102 atoms): 965 s on 16 vCPUs (AMD EPYC).", "rev-vdW-DF2 search for a saddle and its ends in our DFT code, with the learned potential PET-MAD choosing the steps, 2 runs (102 atoms): 386 to 996 s each on 16 vCPUs (AMD EPYC).", "rev-vdW-DF2 relaxation of a slab in our DFT code (90 atoms): 40 s on 16 vCPUs (AMD EPYC).", "rev-vdW-DF2 single point on a slab in our DFT code, with a search for lower electronic states, 3 runs (90 to 102 atoms): 27 to 319 s each on 16 vCPUs (AMD EPYC).", "r²SCAN+rVV10 single point on a slab in our DFT code, with a search for lower electronic states, 2 runs (90 to 102 atoms): 126 to 516 s each on 16 vCPUs (AMD EPYC, Intel Xeon).", "optB88-vdW single point on a slab in our DFT code, with a search for lower electronic states, 2 runs (90 to 102 atoms): 44 to 213 s each on 16 vCPUs (AMD EPYC, Intel Xeon).", "RPBE single point on a slab in our DFT code, with a search for lower electronic states, 2 runs (90 to 102 atoms): 29 to 53 s each on 16 vCPUs (AMD EPYC).", "searches for saddles and their ends with a learned potential, and not DFT (102 atoms): 15 s on one shared H100.", "rev-vdW-DF2 force constants of an adsorbate by finite differences in our DFT code, 2 runs (102 atoms): 602 to 1,610 s each on 16 vCPUs (AMD EPYC, Intel Xeon)."]}